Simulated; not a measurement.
{"formula": "Zr4PtCu", "space_group": "Cmmm", "property": "electric field gradients and quadrupole couplings", "method": {"name": "r²SCAN", "program": "dft", "known_error": "These runs use's own PAW data, which differ from the ground state's."}, "notes": ["The gradients are for atoms at rest. Vzz is the tensor's principal value of largest size. A coupling is the size of eQVzz/h, for the isotope's tabulated quadrupole moment Q (Stone, IAEA, INDC(NDS)-0833, 2021). A site's number counts its element's sites in the structure's order.", "Spin–orbit coupling is left out, which can move the gradients at and beside Pt. In our tests it moved some heavy elements' by next to nothing, and Bi's in Bi₂Se₃ by over half.", "We haven't compared a gradient at Pt with measurement, so the known error doesn't cover it."], "caution": "Some of these results are doubtful; see the notes after them.", "structure": {"cell": {"a": 4.634, "b": 11.037, "c": 4.634}, "sites": [["Zr", "4i", 0, 0.3463, 0], ["Zr", "4j", 0, 0.1555, 0.5], ["Pt", "2a", 0, 0, 0], ["Cu", "2c", 0.5, 0, 0.5]], "relaxed_in": "r²SCAN", "starting_structure": "a calculated one from the Open Quantum Materials Database"}, "values": {"sites": {"Zr1": {"Vzz_1e21_V_per_m2": -2.64, "asymmetry": 0.54, "isotope": "91Zr", "quadrupole_coupling_size_MHz": 11.2, "highest_NQR_line_MHz": 3.21}, "Zr2": {"Vzz_1e21_V_per_m2": -1.97, "asymmetry": 0.06, "isotope": "91Zr", "quadrupole_coupling_size_MHz": 8.36, "highest_NQR_line_MHz": 2.51}, "Pt": {"Vzz_1e21_V_per_m2": -9.25, "asymmetry": 0.32, "Vzz_axis": "along b"}, "Cu": {"Vzz_1e21_V_per_m2": -4.6, "asymmetry": 0.05, "isotope": "63Cu", "quadrupole_coupling_size_MHz": 24.5, "highest_NQR_line_MHz": 12.2}}}, "ground_state": {"method": "r²SCAN", "program": "dft", "energy_above_hull_meV_per_atom": 31, "magnetic_order": "none"}, "notes_on_the_results": {"notes": ["By Löwdin's projections in the DFT code, Pt's d orbitals hold 8.93 electrons, and dxy + dx²−y² − (dxz + dyz)/2 − dz² is +0.04, with z along the axis of Vzz. These counts move charge from anions to cations, so they compare only between sites with like neighbours, and to about 0.03 electron. A positive imbalance makes Vzz more positive, but uneven p orbitals, which aren't counted, often outweigh it.", "The gradient at Pt is what is left of large parts that cancel.", "At Zr1, Zr2 and Cu, a coarser mesh of k-points may change the gradient by up to a quarter, or by 0.04 × 10²¹ V/m² where it is small.", "The remaining notes are on the crystal's structure and ground state.", "The crystal lies 31 meV per atom above another structure of this formula, one from Alexandria in space group I422."]}, "run_times": {"this_property": ["r²SCAN single point with electric field gradients (6 atoms, 3,600 k-points): 68 s on 4 vCPUs (Intel Xeon).", "r²SCAN single point with electric field gradients on a coarser k-mesh as a check (6 atoms, 1,512 k-points): 92 s on 4 vCPUs (Intel Xeon).", "r²SCAN single point (6 atoms, 864 k-points): 30 s on 4 vCPUs (AMD EPYC).", "Together these used 13 vCPU-minutes."]}}